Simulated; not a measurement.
{"formula": "YGe2", "space_group": "Cmmm", "property": "surface energy and work function", "of": {"face": "(1 1 0)", "terminations": ["Ge, with Ge at 0.40 Å and Ge at 0.59 Å beneath it as cut", "Ge, with Ge at 0.19 Å and Ge at 0.51 Å beneath it as cut"]}, "method": {"name": "r²SCAN on a slab", "program": "dft", "known_error": "In our r²SCAN tests, work functions were 0.2 eV too low on average and up to 0.7 (37 faces of 16 crystals), and five elements' mean surface energies within 21% of measurement; compounds' are untested."}, "notes": ["The surface stress is rough: in our test on one face of a metal, it went from 0.8 to 1.9 N/m with the mesh and the thickness.", "The cut breaks 28.2 Y–Ge (2.98 to 3.46 Å) and 4.7 Ge–Ge (2.50 to 2.83 Å) bonds per nm², for the two new faces together.", "The slab's two sides differ, so its energy and stress are their means, and any pair of numbers is in the order of the terminations.", "The slab is bare and stoichiometric. A learned potential (PET-OMat) chose its cut and starting positions, from which r²SCAN relaxed it, with its middle held. A reconstruction may have been missed, and no other thickness was tried."], "caution": "The crystal's structure or ground state is in some doubt; see the notes after the results.", "structure": {"cell": {"a": 4.051, "b": 31.938, "c": 3.961}, "sites": [["Y", "4i", 0, 0.4299, 0], ["Y", "4j", 0, 0.3126, 0.5], ["Ge", "2a", 0, 0, 0], ["Ge", "2c", 0.5, 0, 0.5], ["Ge", "4i", 0, 0.1478, 0], ["Ge", "4i", 0, 0.2271, 0], ["Ge", "4j", 0, 0.0995, 0.5]], "relaxed_in": "r²SCAN", "starting_structure": "a calculated one from the Materials Cloud three-dimensional crystals database, as copied in the data set Massive Atomic Diversity", "slab": {"atoms": 36, "thickness_A": 12.1, "surface_cell": {"a": 3.96, "b": 16.1, "gamma": 90.0}}}, "values": {"mean_surface_energy_J_per_m2": 1.06, "work_function_eV": [4.24, 3.87], "mean_tensile_surface_stress_averaged_over_directions_N_per_m": 0.8, "outer_atoms_move_out_from_slab_middle_A": [{"Ge": -0.1}, {"Ge": 0.05}]}, "ground_state": {"method": "r²SCAN", "program": "dft", "energy_above_hull_meV_per_atom": 75, "magnetic_order": "none"}, "notes_on_the_results": {"notes": ["Another cut of this face gives 1.05 J/m², as the mean of its two sides.", "Another cut of this face gives 1.06 J/m².", "The remaining notes are on the crystal's structure and ground state.", "Another structure of this formula, one built by analogy with a form of TmGe₂, in space group Cmcm, lies 42 meV per atom below the crystal."]}, "run_times": {"this_property": ["The learned potential PET-OMat, first guess at the structure, which DFT may not use (12 atoms): 9 s on 4 vCPUs (Intel Xeon).", "The learned potential PET-OMat, screening and relaxations of candidate slabs, 3 runs (at most 112 atoms): from 44 s (1 face) to 7.9 min (15 faces) on 16 vCPUs, summing to 9.8 min.", "r²SCAN relaxation in a fixed cell, 5 runs (cell with vacuum): from 42 s (12 atoms, 90 k-points, 4 steps) to 32 min (72 atoms, 20 k-points, 6 steps) on 16 vCPUs, summing to 78 min.", "r²SCAN single point, 9 runs: from 26 s (12 atoms, 196 k-points, cell with vacuum) to 17 min (72 atoms, 28 k-points, cell with vacuum) on 16 vCPUs, summing to 30 min.", "Together these used 31 vCPU-hours.", "These runs were for 5 cuts of its faces together."]}}